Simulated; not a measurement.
{"property": "core-level binding energies and their shifts (XPS)", "surface": "bare Ir(111)", "species": "SiH2(NHtBu)2 (bis(tert-butylamino)silane), after a reaction on the surface. It is split into C8H20N2Si (bonded to the surface's Ir) and 2 × H (bonded to the surface's Ir). Within the adsorbate 2 Si–H bonds opened.", "structure_from": "r²SCAN+rVV10 in our DFT code relaxed it, after a search with a learned potential. That search was for the whole adsorbate and met this product on the way, so other products may lie lower, and the barrier to it wasn't calculated. In that functional it lies at -4.52 eV from the clean slab and the free adsorbate.", "series": ["Core levels of the products of the adsorption of the disubstituted silanes, SiH2X2, on bare Ir(111), changing the group X", "Core levels of the products of the adsorption of SiH2(NHtBu)2 on the close-packed faces of bare metals, changing the metal"], "slab": "The slab was cut from the bulk crystal, with 4 atomic layers. The lowest 2 are held at the bulk's places. Its pattern was then repeated in a wider cell. Here its cell has 100 Ir, Si, 22 H, 8 C and 2 N in all, on 1.59 nm², which makes 0.63 of the added species per nm².", "definition": "A binding energy is the energy that takes one electron out of that atom's core shell, with the other electrons relaxed and the nuclei held, as in the main line of an X-ray photoelectron spectrum (XPS). It counts from the Fermi level. For a shift from a gas, the clean face's work function is added. A shift is this line less the other, so that a positive one is a higher binding energy. Its initial-state part is the change in the depth of the shell's Kohn–Sham level without a hole, and its final-state part is the rest, which is negative where the hole is better screened. Satellites, multiplets and vibrations are left out.", "method": "Plane-wave PAW DFT in VASP 6.6.1, in r²SCAN, RPBE and PBEsol, all on that one structure, with a cutoff of 450 eV, real-space projectors, Gaussian smearing of 0.15 eV, a shifted 3×3 mesh, and the Coulomb kernel cut off across the vacuum. The PAW files are Ir, Si_GW, H, C and N_GW. Each energy is the difference of two self-consistent total energies, with and without the hole (ΔSCF). The hole is spherical and has no spin, and the rest of the core is frozen. The runs have no spin. The electron goes to the Fermi level. Our own classical correction, for a charge and its mirror image with the calculated dipole, takes out the repulsion of the hole's periodic images. Charges are Bader's, from critic2, and count the hole's own. They're only a rough guide to a shift, since a hole makes its atom's basin swell, and the border between two atoms of one element moves easily. So a species' gain of Bader electrons overstates what the hole draws from the slab, most of all where its atom is bonded to the surface. A bond here is a distance within about 0.4 Å of the sum of two covalent radii. For H that is 0.3 Å, so a line's fragment may be named without an H that bridges to the surface.", "scale": "The calculation gives only differences, so each functional is made to match one measured line of each element, which no shift depends on: Si 2p3/2 at 107.1 eV in SiH4 gas (our estimate from the 107.3 eV that Ozaki et al., 2016 give for Si 2p, which we take for the doublet's centre); N 1s at 405.52 eV in NH3 gas (as given by Jana and Herbert, 2023); C 1s at 290.84 eV in CH4 gas (as given by Wang and Chong, 2025); Ir 4f7/2 at 60.8 eV from the Fermi level in iridium (as given by the X-Ray Data Booklet).", "known_errors": "Our lab check was on faces of metals, clean and with atoms or small molecules. r²SCAN missed 19 measured shifts of the substrate's own top atoms by 0.07 eV on average, or 20% of their mean size (RPBE by 0.06 eV and PBEsol by 0.06 eV), and by 0.1 at most, and had the right sign in 15 of the 15 of 0.2 eV or more. It missed 34 binding energies by 0.20 eV on average, or 0.05% (RPBE by 0.26 eV and PBEsol by 0.27 eV), and by 0.7 at most. In a change of those from one species or surface to another it missed by 0.29 eV, or 23% of the changes' mean size. That met our own marks. It had no case like this one, with such a species on this sort of substrate, so these values' errors may be larger. On the molecules by which we chose the PAW files, r²SCAN's shifts differed on average from those of all-electron PySCF, whose whole core relaxes, by 0.18 eV for Si (7%; 6 molecules; 0.11 eV in the final-state part alone), 0.04 eV for N (1%; 8 molecules; 0.02 eV in the final-state part alone) and 0.05 eV for C (1%; 10 molecules; 0.03 eV in the final-state part alone). No all-electron calculation has tested the frozen core of Ir. In tests on Al, Cu or Ru, a line moved by 0.02 eV on average and 0.07 at most with the holes twice as far apart, at the same coverage (6 holes, in PBEsol); by 0.01 eV on average and 0.02 at most with a finer k-mesh (6 holes, in PBEsol); by 0.04 eV on average and 0.14 at most with a cutoff of 600 eV and exact projectors (6 holes, in r²SCAN). At the top of a tall species the holes' distance moved one by 0.11 eV. No thicker slab of a metal was tested. No shift of a surface species from a free molecule was checked against measurements, and such a one also has the error of the face's vacuum level. The lines are for this coverage, and include the field of the species in the other cells. In three PBEsol tests outside metals, a quarter of the coverage moved a line by 0.14 to 0.37 eV, or 14 to 27% of the species' change to the vacuum level. A line also depends on its structure: bonds 0.02 Å shorter moved one molecule's Hf 4f by 0.22 eV.", "substrate": {"about": "Its own lines are of a hole in a supercell of 64 atoms of the bulk crystal, at the slab's calculated lattice. The scales' crystals have lattices of their own, so even a pure metal's line can differ a little from the one that sets its scale.", "binding_energy_eV": {"Ir 4f7/2": {"r²SCAN": 60.81, "RPBE": 60.81, "PBEsol": 60.81}}, "clean_face's_work_function_eV": {"r²SCAN": 5.56, "RPBE": 5.35, "PBEsol": 5.64}, "work_function_with_the_species_in_r²SCAN_eV": 4.39}, "lines": [{"line": "Si 2p3/2", "atom": "Si1", "which_is": "Si in C8H20N2Si, bonded to 2 N, and to 2 Ir of the surface", "atoms_like_it_with_itself": 1, "bond_lengths_ang": {"N": [1.71, 1.82], "surface Ir": [2.32, 2.32]}, "height_over_the_clean_face's_outermost_heavy_atom_ang": 1.9, "binding_energy_eV": {"r²SCAN": 99.91, "RPBE": 99.94, "PBEsol": 99.98}, "shifts": [{"from": "free SiH2(NHtBu)2's Si bonded to 2 H and 2 N", "eV": {"r²SCAN": -0.8, "RPBE": -0.88, "PBEsol": -0.58}, "initial-state_part_in_r²SCAN_eV": 2.26, "final-state_part_in_r²SCAN_eV": -3.06}], "in_r²SCAN": {"bader_charge_without_and_with_the_hole_e": [2.43, 1.46], "species'_gain_of_bader_electrons_with_the_hole": 1.7, "correction_for_the_hole's_images_already_included_eV": 0.0}}, {"line": "N 1s", "atom": "N2", "which_is": "N in C8H20N2Si, bonded to H, C and Si, and to Ir of the surface", "atoms_like_it_with_itself": 1, "bond_lengths_ang": {"H": [1.02], "C": [1.51], "Si": [1.82], "surface Ir": [2.22]}, "height_over_the_clean_face's_outermost_heavy_atom_ang": 2.3, "binding_energy_eV": {"r²SCAN": 398.37, "RPBE": 398.43, "PBEsol": 398.52}, "shifts": [{"from": "free SiH2(NHtBu)2's N bonded to H, C and Si", "eV": {"r²SCAN": 0.37, "RPBE": 0.3, "PBEsol": 0.5}, "initial-state_part_in_r²SCAN_eV": 3.18, "final-state_part_in_r²SCAN_eV": -2.81}], "in_r²SCAN": {"bader_charge_without_and_with_the_hole_e": [-1.41, -1.34], "species'_gain_of_bader_electrons_with_the_hole": 0.72, "correction_for_the_hole's_images_already_included_eV": -0.01}}, {"line": "C 1s", "atom": "C3", "which_is": "C in C8H20N2Si, bonded to N and 3 C", "atoms_like_it_with_itself": 1, "bond_lengths_ang": {"N": [1.49], "C": [1.53, 1.53, 1.53]}, "height_over_the_clean_face's_outermost_heavy_atom_ang": 4.1, "doubt": "The hole draws much of an electron from the slab, although it lies over 4 Å above the surface. That state may be weak in a spectrum, whose main line would then lie higher.", "binding_energy_eV": {"r²SCAN": 285.7, "RPBE": 285.75, "PBEsol": 285.77}, "shifts": [{"from": "free SiH2(NHtBu)2's C bonded to N and 3 C", "eV": {"r²SCAN": -0.14, "RPBE": -0.23, "PBEsol": -0.09}, "initial-state_part_in_r²SCAN_eV": 1.44, "final-state_part_in_r²SCAN_eV": -1.58}], "in_r²SCAN": {"bader_charge_without_and_with_the_hole_e": [0.41, -0.69], "species'_gain_of_bader_electrons_with_the_hole": 0.51, "correction_for_the_hole's_images_already_included_eV": -0.13}}, {"line": "C 1s", "atom": "C4", "which_is": "C in C8H20N2Si, bonded to N and 3 C", "atoms_like_it_with_itself": 1, "bond_lengths_ang": {"N": [1.51], "C": [1.52, 1.52, 1.53]}, "height_over_the_clean_face's_outermost_heavy_atom_ang": 3.4, "binding_energy_eV": {"r²SCAN": 285.72, "RPBE": 285.74, "PBEsol": 285.79}, "shifts": [{"from": "free SiH2(NHtBu)2's C bonded to N and 3 C", "eV": {"r²SCAN": -0.12, "RPBE": -0.24, "PBEsol": -0.07}, "initial-state_part_in_r²SCAN_eV": 1.8, "final-state_part_in_r²SCAN_eV": -1.92}], "in_r²SCAN": {"bader_charge_without_and_with_the_hole_e": [0.35, -0.71], "species'_gain_of_bader_electrons_with_the_hole": 0.54, "correction_for_the_hole's_images_already_included_eV": -0.05}}, {"line": "N 1s", "atom": "N5", "which_is": "N in C8H20N2Si, bonded to H, C and Si", "atoms_like_it_with_itself": 1, "bond_lengths_ang": {"H": [1.02], "C": [1.49], "Si": [1.71]}, "height_over_the_clean_face's_outermost_heavy_atom_ang": 3.3, "binding_energy_eV": {"r²SCAN": 397.69, "RPBE": 397.73, "PBEsol": 397.79}, "shifts": [{"from": "free SiH2(NHtBu)2's N bonded to H, C and Si", "eV": {"r²SCAN": -0.31, "RPBE": -0.4, "PBEsol": -0.23}, "initial-state_part_in_r²SCAN_eV": 1.81, "final-state_part_in_r²SCAN_eV": -2.12}], "in_r²SCAN": {"bader_charge_without_and_with_the_hole_e": [-1.57, -1.39], "species'_gain_of_bader_electrons_with_the_hole": 0.7, "correction_for_the_hole's_images_already_included_eV": -0.06}}, {"line": "C 1s", "atom": "C6", "which_is": "C in C8H20N2Si, bonded to 3 H and C", "atoms_like_it_with_itself": 6, "bond_lengths_ang": {"H": [1.09, 1.09, 1.09], "C": [1.53]}, "height_over_the_clean_face's_outermost_heavy_atom_ang": 5.6, "doubt": "With a hole in every cell the work function is under 2 eV, so the species probably draws too many electrons. In one such test, putting the holes twice as far apart cut those by 30%, and the line by 0.11 eV. The hole draws much of an electron from the slab, although it lies over 4 Å above the surface. That state may be weak in a spectrum, whose main line would then lie higher.", "binding_energy_eV": {"r²SCAN": 284.69, "RPBE": 284.83, "PBEsol": 284.7}, "shifts": [{"from": "free SiH2(NHtBu)2's C bonded to 3 H and C", "eV": {"r²SCAN": 0.09, "RPBE": 0.07, "PBEsol": 0.16}, "initial-state_part_in_r²SCAN_eV": 1.32, "final-state_part_in_r²SCAN_eV": -1.23}], "in_r²SCAN": {"bader_charge_without_and_with_the_hole_e": [-0.03, -1.09], "species'_gain_of_bader_electrons_with_the_hole": 0.44, "range_of_the_like_atoms'_initial-state_shifts_from_this_one_eV": [-0.2, 0.28], "correction_for_the_hole's_images_already_included_eV": -0.31}}, {"line": "Ir 4f7/2", "atom": "Ir7", "which_is": "surface Ir bonded to H and 9 Ir, and to Si of the species", "atoms_like_it_with_itself": 1, "bond_lengths_ang": {"H": [1.7], "Ir": "2.71 to 2.79", "species Si": [2.32]}, "height_over_the_clean_face's_outermost_heavy_atom_ang": 0.2, "binding_energy_eV": {"r²SCAN": 60.6, "RPBE": 60.59, "PBEsol": 60.57}, "shifts": [{"from": "the substrate's own line", "eV": {"r²SCAN": -0.21, "RPBE": -0.22, "PBEsol": -0.24}, "initial-state_part_in_r²SCAN_eV": -0.47, "final-state_part_in_r²SCAN_eV": 0.26}], "in_r²SCAN": {"bader_charge_without_and_with_the_hole_e": [-0.5, -0.59], "correction_for_the_hole's_images_already_included_eV": 0.0}}, {"line": "Ir 4f7/2", "atom": "Ir8", "which_is": "surface Ir bonded to H and 9 Ir", "atoms_like_it_with_itself": 2, "bond_lengths_ang": {"H": [1.88], "Ir": "2.67 to 2.76"}, "height_over_the_clean_face's_outermost_heavy_atom_ang": 0.0, "binding_energy_eV": {"r²SCAN": 60.34, "RPBE": 60.35, "PBEsol": 60.36}, "shifts": [{"from": "the substrate's own line", "eV": {"r²SCAN": -0.47, "RPBE": -0.46, "PBEsol": -0.45}, "initial-state_part_in_r²SCAN_eV": -0.49, "final-state_part_in_r²SCAN_eV": 0.02}], "in_r²SCAN": {"bader_charge_without_and_with_the_hole_e": [-0.06, -0.21], "range_of_the_like_atoms'_initial-state_shifts_from_this_one_eV": [0.0, 0.08], "correction_for_the_hole's_images_already_included_eV": 0.0}}, {"line": "Ir 4f7/2", "atom": "Ir9", "which_is": "surface Ir bonded to 9 Ir, and to Si of the species", "atoms_like_it_with_itself": 1, "bond_lengths_ang": {"Ir": "2.68 to 2.79", "species Si": [2.32]}, "height_over_the_clean_face's_outermost_heavy_atom_ang": 0.1, "binding_energy_eV": {"r²SCAN": 60.43, "RPBE": 60.43, "PBEsol": 60.42}, "shifts": [{"from": "the substrate's own line", "eV": {"r²SCAN": -0.38, "RPBE": -0.38, "PBEsol": -0.39}, "initial-state_part_in_r²SCAN_eV": -0.54, "final-state_part_in_r²SCAN_eV": 0.16}], "in_r²SCAN": {"bader_charge_without_and_with_the_hole_e": [-0.52, -0.62], "correction_for_the_hole's_images_already_included_eV": 0.0}}, {"line": "Ir 4f7/2", "atom": "Ir10", "which_is": "surface Ir bonded to 9 Ir, and to N of the species", "atoms_like_it_with_itself": 1, "bond_lengths_ang": {"Ir": "2.69 to 2.79", "species N": [2.22]}, "height_over_the_clean_face's_outermost_heavy_atom_ang": 0.1, "binding_energy_eV": {"r²SCAN": 60.63, "RPBE": 60.62, "PBEsol": 60.63}, "shifts": [{"from": "the substrate's own line", "eV": {"r²SCAN": -0.18, "RPBE": -0.18, "PBEsol": -0.18}, "initial-state_part_in_r²SCAN_eV": -0.26, "final-state_part_in_r²SCAN_eV": 0.08}], "in_r²SCAN": {"bader_charge_without_and_with_the_hole_e": [0.11, -0.05], "correction_for_the_hole's_images_already_included_eV": 0.0}}], "agreement_of_the_functionals": {"shifts_whose_sign_they_agree_on": 7, "shifts_whose_sign_they_disagree_on": 0, "other_shifts_within_0.1_eV_of_zero_in_one_or_more": 3, "their_mean_span": "0.11 eV, or 37% of the shifts' mean size"}, "clean_face's_top_atoms'_binding_energies_in_r²SCAN_eV": ["Ir bonded to 9 Ir, 0.0 Å deep: 60.34", "Ir bonded to 12 Ir, 2.2 Å deep: 60.96"], "structure": {"about": "In Å, with z along the outward normal. The atoms with lines are numbered, and the rest of the species and the slab's nearest atoms follow.", "cell_ang": [[13.555, 0.0, 0.0], [-6.777, 11.739, 0.0], [0.0, 0.0, 23.0]], "atoms": ["Si1 0.00 0.00 0.00", "N2 -0.05 -1.78 0.36", "C3 -1.10 1.49 2.21", "C4 0.78 -2.47 1.42", "N5 0.05 0.99 1.40", "C6 -0.63 1.65 3.65", "Ir7 1.46 0.30 -1.79", "Ir8 4.17 0.28 -1.92", "Ir9 -1.32 0.29 -1.89", "Ir10 0.09 -2.12 -1.82", "C -1.55 2.85 1.67", "C -2.26 0.50 2.13", "H -2.35 3.27 2.29", "H -0.72 3.56 1.64", "H -1.94 2.74 0.65", "H -1.99 -0.47 2.53", "H -3.10 0.89 2.71", "H -2.60 0.38 1.10", "H -1.43 2.06 4.27", "H 0.22 2.34 3.71", "H -0.31 0.70 4.08", "H 0.76 1.70 1.32", "C 2.22 -1.97 1.39", "C 0.16 -2.15 2.78", "C 0.74 -3.98 1.21", "H 2.70 -2.19 0.42", "H 2.28 -0.90 1.57", "H 2.80 -2.49 2.15", "H 0.17 -1.08 2.96", "H -0.87 -2.51 2.83", "H 0.73 -2.65 3.57", "H 1.32 -4.28 0.32", "H -0.28 -4.35 1.08", "H 1.19 -4.49 2.07", "H -1.02 -2.08 0.50", "H 2.75 0.32 -0.68", "H -2.85 -2.11 -0.27", "Ir 1.44 -4.45 -1.95", "Ir 2.81 -2.12 -1.95", "Ir 6.84 0.28 -1.95", "Ir 5.48 1.06 -4.12", "Ir -4.00 0.29 -1.95", "Ir -2.65 2.62 -1.95", "Ir -1.28 -1.29 -4.08", "Ir 5.50 2.63 -1.95", "Ir 4.13 -1.29 -4.12", "Ir 0.06 -3.61 -4.09", "Ir 5.50 -2.08 -1.95", "Ir -1.30 -4.45 -1.95", "Ir 2.78 1.06 -4.12", "Ir -2.65 1.06 -4.13", "Ir 0.07 1.04 -4.10", "Ir 2.79 2.66 -1.95", "Ir 0.07 2.67 -1.94", "Ir -2.68 -2.09 -1.86", "Ir 1.41 -1.28 -4.09", "Ir -1.29 4.97 -1.95", "Ir 4.15 -4.43 -1.95"]}, "run_times": ["the ground state of a slab in VASP, in PBEsol and then RPBE and then r²SCAN (133 atoms): 5,991 s on 16 vCPUs (AMD EPYC).", "a core hole of a slab in VASP, in PBEsol and then RPBE and then r²SCAN, 10 runs (133 atoms): 6,535 to 13,526 s each on 16 vCPUs (AMD EPYC, Intel Xeon)."]}